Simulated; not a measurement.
{"formula": "La2NiIrGe4", "space_group": "Amm2", "property": "Mössbauer parameters", "of": {"nucleus": "193Ir"}, "method": {"name": "r²SCAN", "program": "dft", "known_error": "These runs use's own PAW data, which differ from the ground state's."}, "notes": ["Spin–orbit coupling is left out, which can move the gradients at and beside Ir. In our tests it moved some heavy elements' by next to nothing, and Bi's in Bi₂Se₃ by over half.", "Where the asymmetry is near 1, the signs and Vzz's axis say little.", "The line was fitted to shifts from −2.26 to +0.26 mm/s, so one outside that range may be further off."], "values": {"sites": {"Ir": {"isomer_shift_mm_per_s": 0.31, "quadrupole_splitting_mm_per_s": -0.78, "Vzz_1e21_V_per_m2": -4.57, "asymmetry": 0.83, "Vzz_axis": "along c (towards a neighbouring Ge)"}}}, "structure": {"cell": {"a": 4.312, "b": 4.37, "c": 17.081}, "sites": [["La", "2a", 0, 0, 0], ["La", "2b", 0.5, 0, 0.2183], ["Ni", "2a", 0, 0, 0.7896], ["Ir", "2b", 0.5, 0, 0.4268], ["Ge", "2a", 0, 0, 0.3544], ["Ge", "2a", 0, 0, 0.6528], ["Ge", "2b", 0.5, 0, 0.5685], ["Ge", "2b", 0.5, 0, 0.854]], "relaxed_in": "r²SCAN", "starting_structure": "a calculated one from the Open Quantum Materials Database"}, "ground_state": {"method": "r²SCAN", "program": "dft", "energy_above_hull_meV_per_atom": 7, "magnetic_order": "none"}, "notes_on_the_results": {"notes": ["The parameters are for atoms at rest. Velocities are for the γ ray of 73 keV. The splitting has the sign of eQVzz, for the ground level's tabulated quadrupole moment Q of +751 mb (Stone, IAEA, INDC(NDS)-0833, 2021).", "By Löwdin's projections in the DFT code, Ir's d orbitals hold 8.09 electrons, and dxy + dx²−y² − (dxz + dyz)/2 − dz² is −0.02, with z along the axis of Vzz. These counts move charge from anions to cations, so they compare only between sites with like neighbours, and to about 0.03 electron. A positive imbalance makes Vzz more positive, but uneven p orbitals, which aren't counted, often outweigh it.", "The isomer shift is against Ir metal, from the density at the nucleus by a straight line that is fitted to the measured shifts of 7 sites. So few sites make the known error itself unsure, and five of them are complex ions, which we calculated in salts of our own choice."]}, "run_times": {"this_property": ["r²SCAN single point with electric field gradients (8 atoms, 2,560 k-points): 3.8 min on 4 vCPUs (Intel Xeon).", "r²SCAN single point with electric field gradients on a coarser k-mesh as a check (8 atoms, 1,200 k-points): 2.4 min on 4 vCPUs (Intel Xeon).", "r²SCAN single point (8 atoms, 512 k-points): 65 s on 4 vCPUs (AMD EPYC).", "Together these used 29 vCPU-minutes."]}}